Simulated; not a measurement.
{"formula": "NaLuRuH6", "space_group": "F-43m", "property": "Mössbauer parameters", "of": {"nucleus": "99Ru"}, "method": {"name": "r²SCAN", "program": "dft", "known_error": "In our tests its isomer shifts missed 11 measured ones by 0.06 mm/s on average, of a range of 1.9."}, "notes": ["The parameters are for atoms at rest. Velocities are for the γ ray of 89.4 keV.", "The isomer shift is against Ru metal, from the density at the nucleus by a straight line that is fitted to the measured shifts of 11 sites. Four of those are complex ions, which we calculated in salts of our own choice.", "The remaining notes are on the crystal's structure and ground state.", "The gap in r²SCAN is typically 20 to 30% too narrow, by our tests."], "values": {"sites": {"Ru": {"isomer_shift_mm_per_s": -0.08, "quadrupole_coupling_mm_per_s": 0}}}, "structure": {"cell": {"a": 6.884}, "sites": [["Na", "4a", 0, 0, 0], ["Lu", "4b", 0.5, 0.5, 0.5], ["Ru", "4c", 0.25, 0.25, 0.25], ["H", "24g", 0.0042, 0.25, 0.25]], "relaxed_in": "r²SCAN", "starting_structure": "a calculated one, made by putting other elements into a structure from the Materials Project or the Crystallography Open Database and relaxing it with the learned potential PET-OMat"}, "ground_state": {"method": "r²SCAN", "program": "dft", "energy_above_hull_meV_per_atom": 0, "magnetic_order": "none"}, "notes_on_the_results": {"notes": ["By Löwdin's projections, Ru's d orbitals hold 7.56 electrons. These counts move charge from anions to cations, so they compare only between sites with like neighbours, and to about 0.03 electron."]}, "run_times": {"this_property": ["r²SCAN single point with electric field gradients (9 atoms, 8×8×8 k-mesh): 13 s on 4 vCPUs (Intel Xeon).", "r²SCAN single point (9 atoms, 8×8×8 k-mesh): 10 s on 4 vCPUs (Intel Xeon).", "Together these used 92 vCPU-seconds."]}}